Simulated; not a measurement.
{"formula": "ZnFeI4", "space_group": "I-4", "property": "Bader charges", "method": {"name": "r²SCAN+U+rVV10 (U = 2.5 eV on Fe), with Bader's analysis of the density", "program": "our DFT code", "known_error": "In our tests on over 100 crystals, our DFT code's and VASP's mean charges of an element differed by 0.01 e in the median, and by about 0.3 e at most, in perchlorates, where our DFT code's match a calculation with all the electrons."}, "notes": ["A Bader charge is not an oxidation state: in a salt it's usually smaller, and in an alloy it also counts how the atoms share the space.", "Our own script averages the atoms' charges, and gives any maximum of the density on a bond between two like atoms of a non-metal or metalloid to those atoms.", "The values leave out spin–orbit coupling.", "The remaining notes are on the crystal's structure and ground state.", "In our tests on five chlorides and bromides, the gap in r²SCAN with a U was up to 1.5 eV too narrow.", "With spin–orbit coupling a gap in r²SCAN+U+rVV10 is usually too narrow, so it needn't be nearer the real one than the gap without.", "r²SCAN+U+rVV10 can choose the wrong magnetic order, or give one to a crystal that really has none."], "structure": {"cell": {"a": 6.107, "c": 11.84}, "sites": [["Zn", "2a", 0, 0, 0], ["Fe", "2c", 0, 0.5, 0.25], ["I", "8g", 0.2558, 0.2471, 0.1234]], "relaxed_in": "r²SCAN+U+rVV10 (U = 2.5 eV on Fe)", "starting_structure": "a calculated one from the Alexandria database"}, "values": {"mean_charges_e": {"Zn": 0.81, "Fe": 1.03, "I": -0.46}, "mean_basin_volumes_Å3": {"Zn": 15.6, "Fe": 15.9, "I": 47.3}}, "ground_state": {"method": "r²SCAN+U+rVV10", "program": "our DFT code", "energy_above_hull_meV_per_atom": 23, "magnetic_order": "antiferromagnetic"}, "run_times": {"this_property": ["Our DFT code, r²SCAN+U+rVV10 single point with Bader charges (12 atoms, 108 k-points, spin-polarised): 46 s on 16 vCPUs (AMD EPYC)."]}}